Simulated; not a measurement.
{"formula": "Ga2Te3", "space_group": "Cc", "property": "doping limits", "method": {"name": "r²SCAN+rVV10 supercells of the charged native defects, at one k-point, corrected for their size, and set against HSE06's band edges", "program": "VASP 6.6.1, with our DFT code for the band edges and the permittivity, and pydefect 0.10.1 for the correction", "known_error": "Where two crystals' limits differed by 0.75 eV or more, the one with the lower value had reached the higher measured carrier density in 26 of 26 p-type pairs, mostly against three oxides, and 36 of 47 n-type ones, and in wide gaps the limits can be too hopeful by 0.7 eV or more."}, "notes": ["The limits are from vacancies of Ga and Te; interstitial Ga and Te; the antisites Te on Ga and Ga on Te. Net charges are in brackets, with any spin. With its electrons paired, each is taken at its usual charges, or, if it has none, at growing charges of both signs, up to one that is too great for it, and beyond 4 only as far as its ions' full charges lead. Unpaired electrons are tried where one of those states has a level for them. A listed state needn't be the defect's stable one anywhere in the gap, and at a high charge may include carriers that the host traps beside it. The supercell has 50 atoms, and its images lie 11.7 Å apart. There, at one mean-value k-point, away from Γ, VASP relaxed 61 defect structures with PBEsol, and then, with r²SCAN+rVV10, each defect's best at each charge that it held. A relaxation stops, often at its first step in the second functional, once it is predicted to gain under 4 meV more in the first or 8 meV in the second, and that gain is counted. One that runs out of steps may have up to 50 meV left. The size correction (after Kumagai and Oba) uses a static permittivity of 12.0 to 15.3 by axis.", "A limit is the Fermi level at which the first of these native defects costs nothing, and says nothing of whether a dopant dissolves or is shallow.", "The remaining notes are on the crystal's structure and ground state.", "Without spin–orbit coupling, a narrow gap in r²SCAN+rVV10 of a compound of Sb, Te, Hg or Tl can be too wide as well as too narrow.", "With spin–orbit coupling a gap in r²SCAN+rVV10 is usually too narrow, so it needn't be nearer the real one than the gap without."], "structure": {"cell": {"a": 7.231, "b": 12.634, "c": 7.21, "beta": 108.83}, "sites": [["Ga", "4a", 0, 0.0866, 0], ["Ga", "4a", 0.0283, 0.2497, 0.5032], ["Te", "4a", 0.1275, 0.4176, 0.3581], ["Te", "4a", 0.1384, 0.2637, 0.8915], ["Te", "4a", 0.1697, 0.0772, 0.3873]], "relaxed_in": "r²SCAN+rVV10", "starting_structure": "a calculated one from the Materials Project"}, "values": {"host_band_gap_eV": 1.35, "p_type_limit_above_valence_band_eV": -0.25, "n_type_limit_below_conduction_band_eV": 0.18, "growth_for_these_limits": "the best for each doping"}, "ground_state": {"method": "r²SCAN+rVV10", "program": "our DFT code", "energy_above_hull_meV_per_atom": 0, "magnetic_order": "none"}, "notes_on_the_results": {"notes": ["Aligned by the mean electrostatic potential, HSE06's valence-band top lies 0.21 eV below r²SCAN+rVV10's, and its conduction-band bottom 0.21 eV above r²SCAN+rVV10's, whose gap is 0.93 eV with the supercell's settings. These values leave out spin–orbit coupling, which narrows the ground state's gap by 0.16 eV. The chemical potentials are bounded by the crystal's competing phases, calculated in our DFT code with r²SCAN+rVV10 at 0 K. Any lower form of its own formula is ignored.", "p-type limit: −0.25 eV, counted from the valence-band top into the gap, and so inside the band. Only with the Fermi level there would interstitial Ga (3+) cost nothing. By HSE06's edges that is too near the edge to tell whether p-type doping is hindered. This is in the growth that favours p-type doping most, with chemical potentials, counted from the elements at 0 K, of −0.88 eV for Ga and −0.05 eV for Te, in equilibrium with solid Ga₂Te₅ from the Materials Project.", "In that growth, with the Fermi level at the valence-band top, the formation energies, in the order in which the donors would pin it, are 0.75 eV for interstitial Ga (3+), 1.62 eV for Te on Ga (3+), 1.26 eV for interstitial Ga (2+, spin 1/2), 1.28 eV for Te on Ga (2+, spin 1/2), 3.28 eV for Ga on Te (3+), 1.11 eV for Te on Ga (+), 2.37 eV for the Te vacancy (2+), 1.37 eV for interstitial Ga (+) and 2.05 eV for Ga on Te (+). Where a defect costs more at a greater charge, by these energies it never takes that charge with the Fermi level in the gap. Interstitial Ga (3+) has 4 Te at 2.61 to 2.67 Å.", "n-type limit: 0.18 eV, counted from the conduction-band bottom into the gap. With the Fermi level there, the Ga vacancy (3−) costs nothing. By HSE06's edges that is too near the edge to tell whether n-type doping is hindered. This is in the growth that favours n-type doping most, with chemical potentials, counted from the elements at 0 K, of −0.67 eV for Ga and −0.19 eV for Te, in equilibrium with solid Ga₇Te₁₀ from the Materials Project.", "In that growth, with the Fermi level at the conduction-band bottom, the formation energies, in the order in which the acceptors would pin it, are −0.55 eV for the Ga vacancy (3−), 0.35 eV for the Te vacancy (2−), 1.14 eV for Ga on Te (3−), 1.33 eV for Ga on Te (2−, spin 1/2), 0.75 eV for the Te vacancy (−, spin 1/2), 1.65 eV for interstitial Te (2−), 0.89 eV for Ga on Te (−) and 1.86 eV for interstitial Te (−, spin 1/2). Where a defect costs more at a greater charge, by these energies it never takes that charge with the Fermi level in the gap. Around the Ga vacancy (3−), its 4 nearest Te (at first 2.55 to 2.67 Å away) move by up to 0.1 Å outwards and 0.2 Å inwards.", "Te on Ga (4+), Ga on Te (5+), Ga on Te (2+) and Ga on Te (4+) are left out, since each doesn't hold that charge here, and takes electrons from the valence band or from distant atoms. Whether a defect holds a charge was tested only in PBEsol or r²SCAN, so a state that is left out might be held with the Fermi level between r²SCAN's band edge and HSE06's. The p-type limit lies beyond r²SCAN's own band edge, so such a state could pin the Fermi level sooner. A hole or an electron in a wide orbital that is made of a band's own states is taken to move with that band's edge from r²SCAN to HSE06. The formation energies above include that change, which is 0.42 eV for Te on Ga (3+), 0.21 eV for Te on Ga (2+, spin 1/2) and 0.42 eV for Ga on Te (3+)."]}, "run_times": {"this_property": ["Our DFT code, r²SCAN single point, 2 runs (10 atoms): 14 s (36 k-points) and 27 s (5×5×5 k-mesh) on 4 vCPUs (AMD EPYC).", "Our DFT code, r²SCAN single point with band energies (10 atoms, 36 k-points, bands at 79 k-points): 18 s on 16 vCPUs (AMD EPYC).", "Our DFT code, r²SCAN single point with band energies, 3 runs (10 atoms): from 18 s (4×4×4 k-mesh, bands at 4 k-points) to 26 s (36 k-points, bands at 46 k-points) on 4 vCPUs (AMD EPYC), summing to 68 s.", "Our DFT code, HSE06 single point with band energies (10 atoms, 60 k-points, bands at 5 k-points): 5.0 min on 16 vCPUs (AMD EPYC).", "Our DFT code, r²SCAN DFPT Γ-point phonons, permittivity and Born charges with their ground state (10 atoms, 80 k-points, 6×6×6 k-mesh for the density and further k-points of its own for the field's response): 3.9 min on 16 vCPUs (AMD EPYC).", "pydefect, finite-size charge corrections, 78 runs: 2 to 4 s each on 4 vCPUs, summing to 2.8 min.", "Its runs, timed or not, include those on the perfect crystal, and any on an element, but not those behind its hull of competing phases."]}}